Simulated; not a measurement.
{"film": "amorphous In–Ga–Zn oxide (In:Ga:Zn = 5:1:6)", "defect": "one added H", "series": "Added H atoms in amorphous In–Ga–Zn oxide (In:Ga:Zn = 5:1:6), from site to site", "method": "Plane-wave PAW DFT in our DFT code, at the one k-point (¼, ¼, ¼) and at the film's own fixed lattice. r²SCAN found the structures, with the middle of a smooth cutoff at 330 eV in the searches and then at 540 eV. HSE06, DD-PBE0 and HISS are single points at those structures, at 510 eV. DD-PBE0 has 1/ε∞ = 0.256 of exact exchange, by the film's calculated ε∞, and HISS is a double range-separated hybrid. An even number of electrons was relaxed without spin, and then tested for a lower magnetic state in r²SCAN, but in the hybrids only at saddles with a narrow gap. \"HSE06, relaxed\" is no single point, but has each structure converged again in HSE06. At each charge DFT relaxed starting structures about the site, and for a full shell that stayed there a learned potential proposed more. The lowest form at the site was taken, which needn't be the lowest in the cell. Where hops were searched, it then settled, step by step, into any lower minimum that it reaches with its electrons kept, either over less than 0.2 eV or, if that minimum is no hop away, by a way no higher than its lowest hop. Values are for the settled form unless they say otherwise. H was searched throughout one sphere, of radius 3.5 Å about an O, so its forms lie at different places. At +1 it's a hydroxyl. At −1 it was searched as H⁻ on metal, and separately as a hydroxyl beside two electrons that metals trap within 4.2 Å of the H, and a level takes the lower of those in each method unless it says otherwise. That second search mostly began by drawing two metals together as the O between them made way. It had no learned potential, hops or settling, so how fast its form arises is unknown, and charge 0 wasn't started from it. A formation energy has the Fermi level at the conduction edge, counts O from ½O₂ and H from ½H₂ at rest, and has Kumagai and Oba's correction for a charge's images. A level (q/q′) is the Fermi level at which those charges tie. Levels are counted from the same method's conduction edge in the perfect cell, with its atoms at rest, so a negative one is in the gap and a positive one in the band. That edge is at Γ, from a 2×2×2 mesh. Electrons that spread over more than a quarter of the atoms are the band's, and give no value. Atoms' shares and charges, lengths and harmonic wavenumbers are r²SCAN's. A free energy adds the ideal gas and three modes for each atom that comes or goes, and no other change in the film's vibrations or edges. To see whether the glass itself had relaxed, each full shell's form was undone, with any missing O put back in the best of up to 25 holes. A form one hop away wasn't, and may include such a gain. It's the end of one of the lowest few hops, and others may end lower. In, Ga and Zn count as bonded to O within 2.65, 2.35 and 2.5 Å, and to H within 2.45, 2.2 and 2.25. A bond to O is broken or made if it passes that by 0.15 Å on both sides. Coordinates are in Å from the O, the vacant site, the H or the middle of two H.", "film's_making": "The film is modelled by 7 cubic, periodic and stoichiometric cells of 162 atoms, with no surface and no hydrogen of their own. A learned potential cooled each from a melt, at 10 K/ps from 1,900 to 700 K, at no pressure. 1 more of this film's cells was dropped for beginning to crystallise. r²SCAN relaxed the cells to zero pressure, though a cube keeps a shear stress of about 1 GPa, and aged them: it put a vacancy (neutral, and +2) or a proton at each O, or a hydride beside each metal atom, relaxed, undid that and relaxed again, and kept any form that was over 0.04 eV lower with no O–O or metal–metal bond. A wider search can still find lower ones. A sputtered or ALD film isn't made so, and its structure may differ.", "known_errors": "At 34 sites r²SCAN's search was repeated with twice the effort and another seed. Of their 60 forms, 49 kept their energy within 0.05 eV. Seven came out lower, by up to 0.4 eV (about 30% of r²SCAN's gap), and four higher, by up to 0.75. Forms in five compositions were relaxed again in cells eight times as large, in r²SCAN at the lower cutoff and with no new search. Some bare vacancies then gave their electrons to the band, and fell by 0.4 to 1.5 eV (30% of r²SCAN's gap or more), so the small cell can hold forms that a film wouldn't. They were all three neutral ones whose filled level lay within 0.3 eV of the conduction edge, three of 13 from there to 0.7, and seven of nine at +1 within 0.6, but none of 13 deeper forms. With electrons kept at the defect, 39 levels moved by 0.05 eV (root mean square; 4% of that gap), and 81 formation energies by 0.06, but 20 others, in which more than five atoms move over 0.5 Å, by 0.18 (15%). At the same structures, 16 r²SCAN levels differed in VASP by 0.04 eV, and 40 formation energies by 0.07 (root mean squares; 3 and 5% of the gap). From each method's conduction edge, 29 levels lay on average 0.57 eV higher in r²SCAN than in the RPA with G₀W₀'s edge, and 0.40 higher in HSE06 (19 and 14% of G₀W₀'s gap). DD-PBE0's and HISS's differed from the RPA's by 2 and 5% of it (root mean squares), though their gaps are 17% wider. Those tests were made before the hydroxyl was searched at −1. With about twice the starts its energy stayed within 0.05 eV at 17 of 24 sites, fell at six, by up to 0.3 eV (about 25% of r²SCAN's gap), and rose at one, by 0.4. A site then also starts from the whole cell's other minima, which lowered about one in eight, by a median of 0.3 eV and up to 1.2. Others may be missed by as much. In cells eight times as large, 20 forms with two electrons trapped beside one H were relaxed again too. Five of the nine whose filled level lay over r²SCAN's conduction edge or within 0.3 eV of it gave them to the band, but none of 11 deeper ones. With their electrons kept, their levels moved by 0.05 eV (root mean square; 3% of r²SCAN's gap). With the hydroxyl, 13 r²SCAN levels differed in VASP by 0.02 eV (2% of the gap), and 11 lay on average 0.57 eV over the RPA's, HSE06's 0.36 over, DD-PBE0's 0.04 under and HISS's 0.06 over (19, 12, 1 and 2% of G₀W₀'s gap). The correction for images puts its whole charge at the H, which by a model of two point charges lowers its level by about 0.02 eV.", "lab_check": "We found no measured thermodynamic level or formation energy of this defect in an amorphous film, so those and their trends with composition are unchecked. r²SCAN and HSE06 make H a shallow donor in crystalline ZnO, In₂O₃ and β-Ga₂O₃, as H or muonium is observed to be, while DD-PBE0 and HISS put its (+1/−1) level 0.3 eV under β-Ga₂O₃'s conduction edge. In dense amorphous InGaZnO₄ each method makes the lowest H⁺ stabler than the lowest H⁻ up to the conduction edge, in all eight cells, and in HSE06 no neutral atom was stable at any of 58 sites, as measured carriers and muons imply. A hydroxyl beside two trapped electrons, which was searched after that check, is stabler than the cell's lowest H⁺ at the edge in one of them in DD-PBE0 and HISS, and in none in r²SCAN or HSE06. With no bar set, H⁻'s filled level there (at the 50 or so sites where it stood out from the valence band) was on average 27% shallower in HSE06 than a measured state that grows with H but may be OH's, and 3 to 6% deeper in HISS and DD-PBE0. Five of hydrogen's harmonic wavenumbers in crystalline ZnO and In₂O₃ were 5.3% from measured ones in r²SCAN (root mean square, with the stretches' anharmonicity taken out), which just misses our bar of 5%. HSE06's gap of amorphous InGaZnO₄ is 21% under measured ones, and DD-PBE0's and HISS's are 8 to 9% over.", "cell": {"atoms": "In30 Ga6 Zn36 O90", "side_Å": 12.76, "film's_density_g/cm³": 6.14}, "site": "cell 2, site 133, an O that was chosen at random, apart from its cell's others", "cell's_gap_eV": {"r²SCAN": 1.1, "HSE06": 2.17, "DD-PBE0": 2.92, "HISS": 3.07, "HSE06, relaxed": 2.24}, "calculated_static_permittivity_in_the_correction": 13.6, "charges": [{"charge": "+1", "starting_structures": "56, of which 11 went to another place or bonding", "hydrogen_is": "a hydroxyl", "hydrogen": [{"nearest_O_Å": 0.984, "next_O_Å": 1.99, "between_those_O_Å": 2.95, "nearest_O's_metals": "Ga at 2.05 Å (5 O), Zn at 2.12 Å (5 O), In at 2.22 Å (5 O)", "Bader_charge_e": 0.62}], "from_the_chosen_site_Å": 3.48, "film's_change": {"furthest_move": "Zn by 0.38 Å"}, "atoms_within_3.5_Å_xyz": "H 0.00 0.00 0.00; O -0.78 0.10 -0.59; O 1.27 0.02 1.53; Zn -2.52 0.28 0.59; Ga -1.13 1.80 -1.67; Zn 2.15 1.61 -0.69; Zn 0.11 -1.12 2.58; O -1.64 -0.20 2.32; In -1.26 -1.25 -2.29; O 0.74 2.02 -2.03; O 3.03 -0.06 -1.06; O -0.15 -2.80 1.75; Ga 1.53 1.55 2.56; Zn 3.17 -0.52 1.14; O -2.99 1.47 -0.87; O 0.71 -1.29 -3.12; O -2.96 -1.72 0.46", "H's_wavenumbers_cm⁻¹": [3385, 956, 830], "formation_energy_eV": {"r²SCAN": -1.12, "HSE06": -0.91, "DD-PBE0": -0.59, "HISS": -0.56, "HSE06, relaxed": -0.87}, "of_which_the_images'_correction_in_r²SCAN_eV": 0.11, "to_add_for_a_free_energy_eV": {"for its H, against 0.05 bar of H₂": {"100 °C": 0.44, "250 °C": 0.56}}}, {"charge": "0", "searched_without": "any start from the hydroxyl beside trapped electrons, which with one electron may be a form too, and the lowest", "starting_structures": "2, of which 1 gave electrons to the conduction band", "hydrogen_is": "H on metal", "hydrogen": [{"nearest_O_Å": 2.366, "its_metals": "Zn at 1.63 Å (3 O), Zn at 1.76 Å (4 O)", "Bader_charge_e": -0.3}], "from_the_chosen_site_Å": 3.4, "film's_change": {"furthest_move": "O by 1.04 Å", "move_over_0.5_Å": "1 O", "bonds_broken": "2 Zn–O", "bonds_made": "1 In–O"}, "formation_energy_eV": {"r²SCAN": 2.28, "HSE06": 2.89, "DD-PBE0": 2.92, "HISS": 3.21}}, {"charge": "−1", "searched_as": "H⁻ on metal", "starting_structures": "45, of which 12 went to another place or bonding and 6 gave electrons to the conduction band", "hydrogen_is": "H on metal", "hydrogen": [{"nearest_O_Å": 2.669, "its_metals": "Zn at 1.68 Å (3 O), In at 1.96 Å (5 O)", "Bader_charge_e": -0.45}], "from_the_chosen_site_Å": 4.16, "film's_change": {"furthest_move": "O by 1.02 Å", "move_over_0.5_Å": "1 O", "bonds_broken": "2 Zn–O"}, "atoms_within_3.5_Å_xyz": "H 0.00 0.00 0.00; Zn 0.27 -0.95 1.36; In 1.42 0.09 -1.35; O -2.30 -1.11 -0.77; O 1.34 -2.01 -1.20; O -0.36 0.73 -2.61; O 2.10 -0.53 1.73; O 1.98 1.94 -0.49; In -0.77 -2.51 -1.03; O -1.74 2.23 -0.22; O -1.31 -0.74 2.46; In -2.28 0.84 -1.69; O -0.07 -2.90 1.01; Zn -2.68 -1.13 1.16; O 0.34 2.09 2.32; Zn 2.13 1.55 1.75; Zn -0.96 0.99 3.16", "H's_wavenumbers_cm⁻¹": [1425, 1040, 654], "highest_filled_Kohn–Sham_level_with_over_8%_on_H,_where_near_or_over_the_valence_edge_eV": {"r²SCAN": -0.81, "HSE06": -1.78, "DD-PBE0": -2.51, "HISS": -2.58, "HSE06, relaxed": -1.81}, "formation_energy_eV": {"r²SCAN": 1.33, "HSE06": 1.28, "DD-PBE0": 0.95, "HISS": 1.01, "HSE06, relaxed": 1.24}, "of_which_the_images'_correction_in_r²SCAN_eV": 0.09, "to_add_for_a_free_energy_eV": {"for its H, against 0.05 bar of H₂": {"100 °C": 0.31, "250 °C": 0.43}}}, {"charge": "−1", "searched_as": "a hydroxyl beside two trapped electrons", "starting_structures": "100, of which 65 gave electrons to the conduction band, 20 went to another place or bonding and 1 trapped their charge elsewhere in the film. The structure given was relaxed from a minimum of another search in this cell", "hydrogen_is": "a hydroxyl", "hydrogen": [{"nearest_O_Å": 0.972, "next_O_Å": 2.82, "between_those_O_Å": 3.63, "nearest_O's_metals": "Zn at 2.03 Å (4 O), In at 2.17 Å (5 O)", "Bader_charge_e": 0.54}], "trapped_electrons": {"of_the_highest_filled_level": "Zn with 3 O has 14% (and gains 0.49 e), Zn with 3 O has 12% (and gains 0.39 e), Zn with 3 O has 11% (and gains 0.32 e)", "closest_of_those_metals": "Zn–Zn at 2.37 Å, against 2.71 in the perfect film"}, "from_the_chosen_site_Å": 3.45, "film's_change": {"furthest_move": "O by 2.12 Å", "move_over_0.5_Å": "8 O, 7 Zn and 2 In", "bonds_broken": "2 In–O and 9 Zn–O", "bonds_made": "6 In–O and 5 Zn–O"}, "atoms_within_3.5_Å_xyz": "H 0.00 0.00 0.00; O 0.73 0.60 0.22; Zn 0.00 -0.90 -2.14; Zn -1.86 -1.47 -0.77; Zn 2.11 0.70 -1.27; In 0.12 2.54 0.95; O -2.68 -0.54 0.66; O -0.54 -2.13 1.91; O -0.65 0.99 -2.72; O 2.00 -1.04 -1.99; In 1.34 -1.44 2.32; O -1.46 1.89 2.13; Zn -2.85 1.37 0.80", "H's_wavenumbers_cm⁻¹": [3566, 836, 592], "trapped_electrons'_Kohn–Sham_level_eV": {"r²SCAN": -0.16, "HSE06": -0.77, "DD-PBE0": -1.47, "HISS": -1.31}, "formation_energy_eV": {"r²SCAN": 0.31, "HSE06": 0.42, "DD-PBE0": 0.08, "HISS": 0.21}, "of_which_the_images'_correction_in_r²SCAN_eV": 0.12, "relaxed_at_+1,_in_r²SCAN_at_the_lower_cutoff": {"over_the_form_given_at_+1_eV": 0.58, "film's_furthest_atom_from_its_first_place_Å": 1.36}}], "level_(+1/−1)_from_the_conduction_edge_eV": {"r²SCAN": 0.71, "HSE06": 0.66, "DD-PBE0": 0.34, "HISS": 0.39}, "that_level_with_each_form_at_−1_eV": {"searched as H⁻ on metal": {"r²SCAN": 1.22, "HSE06": 1.1, "DD-PBE0": 0.77, "HISS": 0.79, "HSE06, relaxed": 1.05}, "searched as a hydroxyl beside two trapped electrons": {"r²SCAN": 0.71, "HSE06": 0.66, "DD-PBE0": 0.34, "HISS": 0.39}}, "stable_charge_at_the_conduction_edge,_before_any_hop": {"r²SCAN": "+1", "HSE06": "+1", "DD-PBE0": "+1", "HISS": "+1"}, "those_methods_agree_on_it": true, "notes": ["At charge 0, in relaxed HSE06, the electrons lie in the conduction band, so there is no value.", "At charge 0, the program warns of gap_may_close in relaxed HSE06.", "At charge 0, relaxing in HSE06 led to another structure, with a move of 2.0 Å, so that has no value.", "In the first form at −1, it settled outside the places or the bonding that were searched, and the values are for where it went.", "In the second form at −1, in r²SCAN, the highest filled level lies over the conduction edge or within 0.3 eV of it, so in a larger cell the band may take its electrons.", "In the second form at −1, relaxing in HSE06 led to another structure, with a move of 0.9 Å, so that has no value.", "In the second form at −1, the film doesn't go back once the defect is undone, but in r²SCAN stays 0.25 eV over where it began."], "note_on_the_runs": "A run of rough relaxations has up to four, with the time of all and the steps of the longest.", "run_times": ["rough r²SCAN relaxations of a search, in our DFT code, 34 runs (162 to 163 atoms): 47 to 520 s each on 8 vCPUs (AMD EPYC).", "relaxations with a learned potential, and not DFT, 2 runs (163 atoms): 6 to 8 s each on one shared H100.", "r²SCAN relaxation and single point, in our DFT code, 7 runs (162 to 163 atoms): 164 to 806 s each on 8 vCPUs (AMD EPYC).", "single points in HSE06, DD-PBE0, HISS, with the search for lower states, in our DFT code, 4 runs (162 to 163 atoms): 36 to 171 s each on one H200.", "HSE06 relaxation and single point, in our DFT code, 4 runs (162 to 163 atoms): 20 to 71 s each on one H200.", "r²SCAN force constants by finite differences, in our DFT code, 3 runs (163 atoms): 293 to 592 s each on 8 vCPUs (AMD EPYC, Intel Xeon).", "the molecule H₂ in each method, in our DFT code (2 atoms): 73 s on one H200.", "rough r²SCAN relaxations of a search, in our DFT code, 28 runs (162 to 163 atoms): 204 to 2,752 s each on 4 vCPUs (AMD EPYC, Intel Xeon).", "single points in HSE06, DD-PBE0, HISS, with the search for lower states, in our DFT code (163 atoms): 41 s on one H100.", "HSE06 relaxation and single point, in our DFT code (163 atoms): 26 s on one H100.", "single points in r²SCAN, HSE06, DD-PBE0, HISS, with the search for lower states, in our DFT code (162 atoms): 124 s on one H200.", "single points in HSE06, with the search for lower states, in our DFT code (162 atoms): 35 s on one H200."]}